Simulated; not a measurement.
{"formula": "Y6C2ON2", "space_group": "C2/m", "property": "plasma frequency and Fermi velocity", "method": {"name": "r²SCAN", "program": "The DFT code and BoltzTraP2 26.3.1", "known_error": "In our tests on 28 metals, its plasma frequencies missed the measured ones by 13% in the median and were mostly too high, most of all in the magnets Fe and FeSn, at 1.7 and 2.6 times the measured."}, "notes": ["BoltzTraP2 interpolated the bands from 336 irreducible k-points. The sums over the Fermi surface are at 300 K, without spin–orbit coupling. The plasma frequency is Drude's, unscreened. All electrons are taken to have one mean free path λ, which isn't calculated. Correlations that make electrons heavier are left out."], "structure": {"cell": {"a": 6.131, "b": 10.597, "c": 6.091, "beta": 109.68}, "sites": [["Y", "4i", 0.2356, 0, 0.7643], ["Y", "8j", 0.2466, 0.1772, 0.2507], ["C", "4g", 0, 0.3328, 0], ["O", "2a", 0, 0, 0], ["N", "4h", 0, 0.1659, 0.5]], "relaxed_in": "r²SCAN", "starting_structure": "a calculated one from the Alexandria database"}, "values": {"plasma_frequency_eV": 1.65, "rms_fermi_velocity_1e5_m_per_s": 2.52, "resistivity_times_mean_free_path_1e-16_ohm_m2": 52.5, "lowest_plasma_frequency_eV": 1.43, "highest_plasma_frequency_eV": 1.85, "resistivity_times_mean_free_path_along_best_axis_1e-16_ohm_m2": 38.6, "resistivity_times_mean_free_path_along_worst_axis_1e-16_ohm_m2": 64.3}, "ground_state": {"method": "r²SCAN", "program": "dft", "energy_above_hull_meV_per_atom": 27, "magnetic_order": "none"}, "notes_on_the_results": {"notes": ["The plasma frequency is 1.85 eV at 3° from c, 1.65 at 3° from the normal to the bc plane and 1.43 along b, with a root mean square of 1.65. On their own k-mesh, these sums have 0.28 states per eV and atom at the Fermi level.", "The resistivity times λ is 38.6 × 10⁻¹⁶ Ω m² at 6° from the normal to the ab plane, 63.6 at 6° from a and 64.3 along b, with a harmonic mean of 52.5."]}, "run_times": {"this_property": ["r²SCAN single point with band energies, 3 runs (11 atoms, 294 k-points): from 8 s (bands at 129 k-points) to 16 s (bands at 320 k-points) on 16 vCPUs (AMD EPYC), summing to 36 s.", "BoltzTraP2, band interpolation and Boltzmann transport, 2 runs (11 atoms, 3 bands): 2 s (129 irreducible k-points) and 3 s (336 irreducible k-points) on 4 vCPUs (AMD EPYC).", "Together these used 9.9 vCPU-minutes."]}}